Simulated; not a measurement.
{"formula": "CuTi2(PO4)3", "space_group": "R-3c", "property": "infrared spectrum", "method": {"name": "r²SCAN, from the harmonic vibrations at Γ and the Born charges", "program": "dft", "known_error": "In our tests of r²SCAN on 200 measured infrared and Raman lines of 41 crystals, half of the frequencies were within 1.6% and nine in ten within 7%, soft ones worst, but no intensity was compared with a measurement."}, "notes": ["By symmetry, the optical modes are 8A1g + 17Eg, seen in Raman spectra alone; 9A2u + 18Eu, seen in infrared spectra alone; and 9A1u + 9A2g, seen in neither.", "Only a few kinds of bond are examined in naming a mode's motion, so it may also stretch others.", "The lines are at their harmonic, transverse frequencies, and a negative one is imaginary. Stability away from Γ wasn't calculated. Intensities are areas, averaged over directions and for a mole of the formula as it's written. A relative one has the largest as 100, and is null where symmetry forbids the line. Brackets give the direction of the field that is absorbed. Only the main shares of the kinetic energy are given.", "The remaining notes are on the crystal's structure and ground state.", "r²SCAN binds monovalent Cu in oxides too weakly against divalent Cu and the metal, by about 0.1 eV for each Cu atom in our test against measurement. So it makes Cu₂O unstable against CuO and Cu, though the real one is stable.", "r²SCAN puts Cu's and Ag's filled d levels too high, so such a compound's gap is typically 0.8 to 1.5 eV too narrow, and can close."], "caution": "Some of these results are doubtful; see the notes after them.", "values": {"infrared_active_lines": 27, "strongest_line_cm-1": null, "as_calculated_for_the_unstable_structure": {"strongest_line_cm-1": 968, "its_intensity_km_per_mol": 6796, "total_intensity_km_per_mol": 30597, "highest_polar_longitudinal_frequency_cm-1": 1234, "lines": [{"frequency_cm-1": -67, "symmetry": "Eu (⊥ c)", "relative_intensity": 0, "raman_active": false, "kinetic_energy": "Cu 90%"}, {"frequency_cm-1": -62, "symmetry": "Eu (⊥ c)", "relative_intensity": 0, "raman_active": false, "kinetic_energy": "Cu 93%"}, {"frequency_cm-1": 88, "symmetry": "A2g", "relative_intensity": null, "raman_active": false, "kinetic_energy": "O 100%", "motion": "turns PO₄ groups"}, {"frequency_cm-1": 88, "symmetry": "Eg", "relative_intensity": null, "raman_active": true, "kinetic_energy": "O 89%", "motion": "turns PO₄ groups"}, {"frequency_cm-1": 101, "symmetry": "Eu (⊥ c)", "relative_intensity": 0, "raman_active": false, "kinetic_energy": "O 86%"}, {"frequency_cm-1": 104, "symmetry": "A1u", "relative_intensity": null, "raman_active": false, "kinetic_energy": "Cu 87%"}, {"frequency_cm-1": 115, "symmetry": "A2u (∥ c)", "relative_intensity": 0, "raman_active": false, "kinetic_energy": "Cu 70%, O 17%"}, {"frequency_cm-1": 129, "symmetry": "Eg", "relative_intensity": null, "raman_active": true, "kinetic_energy": "O 69%, P 20%", "motion": "shifts PO₄ groups"}, {"frequency_cm-1": 145, "symmetry": "A2u (∥ c)", "relative_intensity": 0, "raman_active": false, "kinetic_energy": "O 91%", "motion": "turns PO₄ groups"}, {"frequency_cm-1": 163, "symmetry": "A2g", "relative_intensity": null, "raman_active": false, "kinetic_energy": "O 46%, P 27%, Ti 27%", "motion": "shifts PO₄ groups"}, {"frequency_cm-1": 173, "symmetry": "A1g", "relative_intensity": null, "raman_active": true, "kinetic_energy": "O 44%, Ti 39%, P 17%"}, {"frequency_cm-1": 176, "symmetry": "A1u", "relative_intensity": null, "raman_active": false, "kinetic_energy": "O 87%", "motion": "turns PO₄ groups"}, {"frequency_cm-1": 181, "symmetry": "A2u (∥ c)", "relative_intensity": 3, "raman_active": false, "kinetic_energy": "O 70%, P 19%", "motion": "shifts PO₄ groups"}, {"frequency_cm-1": 182, "symmetry": "Eg", "relative_intensity": null, "raman_active": true, "kinetic_energy": "O 85%", "motion": "turns PO₄ groups"}, {"frequency_cm-1": 185, "symmetry": "Eu (⊥ c)", "relative_intensity": 2, "raman_active": false, "kinetic_energy": "O 42%, Ti 39%, P 17%"}, {"frequency_cm-1": 193, "symmetry": "Eg", "relative_intensity": null, "raman_active": true, "kinetic_energy": "Ti 46%, P 28%, O 26%"}, {"frequency_cm-1": 216, "symmetry": "Eu (⊥ c)", "relative_intensity": 0, "raman_active": false, "kinetic_energy": "O 90%", "motion": "turns PO₄ groups"}, {"frequency_cm-1": 219, "symmetry": "A1g", "relative_intensity": null, "raman_active": true, "kinetic_energy": "O 86%", "motion": "turns PO₄ groups"}, {"frequency_cm-1": 234, "symmetry": "Eg", "relative_intensity": null, "raman_active": true, "kinetic_energy": "O 94%", "motion": "turns PO₄ groups"}, {"frequency_cm-1": 236, "symmetry": "A2g", "relative_intensity": null, "raman_active": false, "kinetic_energy": "O 76%, P 18%", "motion": "shifts PO₄ groups"}, {"frequency_cm-1": 263, "symmetry": "A1u", "relative_intensity": null, "raman_active": false, "kinetic_energy": "O 74%, P 16%", "motion": "shifts PO₄ groups"}, {"frequency_cm-1": 271, "symmetry": "Eg", "relative_intensity": null, "raman_active": true, "kinetic_energy": "O 85%"}, {"frequency_cm-1": 276, "symmetry": "Eu (⊥ c)", "relative_intensity": 6, "raman_active": false, "kinetic_energy": "O 75%", "motion": "shifts PO₄ groups"}, {"frequency_cm-1": 281, "symmetry": "A2u (∥ c)", "relative_intensity": 14, "raman_active": false, "kinetic_energy": "O 65%, Ti 34%"}, {"frequency_cm-1": 287, "symmetry": "A2g", "relative_intensity": null, "raman_active": false, "kinetic_energy": "Ti 53%, O 46%"}, {"frequency_cm-1": 287, "symmetry": "Eu (⊥ c)", "relative_intensity": 0, "raman_active": false, "kinetic_energy": "O 90%", "motion": "turns PO₄ groups"}, {"frequency_cm-1": 305, "symmetry": "A1g", "relative_intensity": null, "raman_active": true, "kinetic_energy": "O 65%, Ti 35%"}, {"frequency_cm-1": 307, "symmetry": "Eu (⊥ c)", "relative_intensity": 18, "raman_active": false, "kinetic_energy": "O 68%, Ti 31%"}, {"frequency_cm-1": 324, "symmetry": "A2u (∥ c)", "relative_intensity": 40, "raman_active": false, "kinetic_energy": "O 75%, Ti 24%", "motion": "stretches Ti–O"}, {"frequency_cm-1": 334, "symmetry": "Eu (⊥ c)", "relative_intensity": 74, "raman_active": false, "kinetic_energy": "Ti 50%, O 48%"}, {"frequency_cm-1": 341, "symmetry": "Eg", "relative_intensity": null, "raman_active": true, "kinetic_energy": "O 63%, Ti 31%"}, {"frequency_cm-1": 353, "symmetry": "Eg", "relative_intensity": null, "raman_active": true, "kinetic_energy": "O 58%, Ti 38%"}, {"frequency_cm-1": 354, "symmetry": "A1u", "relative_intensity": null, "raman_active": false, "kinetic_energy": "Ti 49%, O 49%"}, {"frequency_cm-1": 367, "symmetry": "Eu (⊥ c)", "relative_intensity": 2, "raman_active": false, "kinetic_energy": "O 98%", "motion": "bends PO₄ groups"}, {"frequency_cm-1": 374, "symmetry": "A2g", "relative_intensity": null, "raman_active": false, "kinetic_energy": "O 80%, P 19%", "motion": "shifts PO₄ groups"}, {"frequency_cm-1": 420, "symmetry": "Eu (⊥ c)", "relative_intensity": 0, "raman_active": false, "kinetic_energy": "O 94%", "motion": "bends PO₄ groups"}, {"frequency_cm-1": 423, "symmetry": "A1g", "relative_intensity": null, "raman_active": true, "kinetic_energy": "O 93%", "motion": "bends PO₄ groups"}, {"frequency_cm-1": 433, "symmetry": "A1u", "relative_intensity": null, "raman_active": false, "kinetic_energy": "O 94%", "motion": "bends PO₄ groups"}, {"frequency_cm-1": 434, "symmetry": "Eg", "relative_intensity": null, "raman_active": true, "kinetic_energy": "O 74%, Ti 24%", "motion": "bends PO₄ groups"}, {"frequency_cm-1": 439, "symmetry": "Eg", "relative_intensity": null, "raman_active": true, "kinetic_energy": "O 95%", "motion": "bends PO₄ groups"}, {"frequency_cm-1": 442, "symmetry": "A1g", "relative_intensity": null, "raman_active": true, "kinetic_energy": "O 98%", "motion": "bends PO₄ groups"}, {"frequency_cm-1": 471, "symmetry": "A1u", "relative_intensity": null, "raman_active": false, "kinetic_energy": "O 67%, Ti 32%"}, {"frequency_cm-1": 532, "symmetry": "Eu (⊥ c)", "relative_intensity": 0, "raman_active": false, "kinetic_energy": "O 60%, P 39%", "motion": "bends PO₄ groups"}, {"frequency_cm-1": 536, "symmetry": "Eg", "relative_intensity": null, "raman_active": true, "kinetic_energy": "O 59%, P 40%", "motion": "bends PO₄ groups"}, {"frequency_cm-1": 547, "symmetry": "A2g", "relative_intensity": null, "raman_active": false, "kinetic_energy": "O 59%, P 40%", "motion": "bends PO₄ groups"}, {"frequency_cm-1": 551, "symmetry": "A2u (∥ c)", "relative_intensity": 6, "raman_active": false, "kinetic_energy": "O 51%, P 38%", "motion": "bends PO₄ groups"}, {"frequency_cm-1": 564, "symmetry": "A1u", "relative_intensity": null, "raman_active": false, "kinetic_energy": "O 58%, P 41%", "motion": "bends PO₄ groups"}, {"frequency_cm-1": 568, "symmetry": "Eu (⊥ c)", "relative_intensity": 1, "raman_active": false, "kinetic_energy": "O 54%, P 35%", "motion": "bends PO₄ groups"}, {"frequency_cm-1": 580, "symmetry": "Eg", "relative_intensity": null, "raman_active": true, "kinetic_energy": "O 62%, P 25%", "motion": "bends PO₄ groups"}, {"frequency_cm-1": 594, "symmetry": "A1g", "relative_intensity": null, "raman_active": true, "kinetic_energy": "O 54%, P 28%, Ti 18%", "motion": "bends PO₄ groups"}, {"frequency_cm-1": 625, "symmetry": "A2u (∥ c)", "relative_intensity": 5, "raman_active": false, "kinetic_energy": "O 57%, P 42%", "motion": "bends PO₄ groups"}, {"frequency_cm-1": 637, "symmetry": "Eg", "relative_intensity": null, "raman_active": true, "kinetic_energy": "O 63%, P 30%", "motion": "bends PO₄ groups"}, {"frequency_cm-1": 659, "symmetry": "Eu (⊥ c)", "relative_intensity": 0, "raman_active": false, "kinetic_energy": "O 64%, P 26%", "motion": "bends PO₄ groups"}, {"frequency_cm-1": 679, "symmetry": "A2g", "relative_intensity": null, "raman_active": false, "kinetic_energy": "O 65%, P 23%", "motion": "bends PO₄ groups"}, {"frequency_cm-1": 966, "symmetry": "Eg", "relative_intensity": null, "raman_active": true, "kinetic_energy": "O 58%, P 41%", "motion": "stretches P–O antisymmetrically"}, {"frequency_cm-1": 968, "symmetry": "Eu (⊥ c)", "relative_intensity": 100, "raman_active": false, "kinetic_energy": "O 59%, P 41%", "motion": "stretches P–O antisymmetrically"}, {"frequency_cm-1": 979, "symmetry": "Eu (⊥ c)", "relative_intensity": 42, "raman_active": false, "kinetic_energy": "O 65%, P 35%", "motion": "stretches P–O antisymmetrically"}, {"frequency_cm-1": 982, "symmetry": "Eg", "relative_intensity": null, "raman_active": true, "kinetic_energy": "O 62%, P 37%", "motion": "stretches P–O antisymmetrically"}, {"frequency_cm-1": 994, "symmetry": "A2u (∥ c)", "relative_intensity": 53, "raman_active": false, "kinetic_energy": "O 63%, P 37%", "motion": "stretches P–O antisymmetrically"}, {"frequency_cm-1": 1005, "symmetry": "Eg", "relative_intensity": null, "raman_active": true, "kinetic_energy": "O 64%, P 36%", "motion": "stretches P–O antisymmetrically"}, {"frequency_cm-1": 1008, "symmetry": "Eu (⊥ c)", "relative_intensity": 25, "raman_active": false, "kinetic_energy": "O 63%, P 36%", "motion": "stretches P–O antisymmetrically"}, {"frequency_cm-1": 1010, "symmetry": "A1g", "relative_intensity": null, "raman_active": true, "kinetic_energy": "O 60%, P 39%", "motion": "stretches P–O antisymmetrically"}, {"frequency_cm-1": 1023, "symmetry": "A2g", "relative_intensity": null, "raman_active": false, "kinetic_energy": "O 61%, P 39%", "motion": "stretches P–O antisymmetrically"}, {"frequency_cm-1": 1053, "symmetry": "A1u", "relative_intensity": null, "raman_active": false, "kinetic_energy": "O 96%", "motion": "stretches P–O symmetrically"}, {"frequency_cm-1": 1053, "symmetry": "Eu (⊥ c)", "relative_intensity": 16, "raman_active": false, "kinetic_energy": "O 94%", "motion": "stretches P–O"}, {"frequency_cm-1": 1059, "symmetry": "Eg", "relative_intensity": null, "raman_active": true, "kinetic_energy": "O 95%", "motion": "stretches P–O"}, {"frequency_cm-1": 1078, "symmetry": "A1g", "relative_intensity": null, "raman_active": true, "kinetic_energy": "O 100%", "motion": "stretches P–O symmetrically"}, {"frequency_cm-1": 1163, "symmetry": "A2u (∥ c)", "relative_intensity": 39, "raman_active": false, "kinetic_energy": "O 69%, P 31%", "motion": "stretches P–O antisymmetrically"}, {"frequency_cm-1": 1169, "symmetry": "A1u", "relative_intensity": null, "raman_active": false, "kinetic_energy": "O 68%, P 32%", "motion": "stretches P–O antisymmetrically"}, {"frequency_cm-1": 1192, "symmetry": "A2g", "relative_intensity": null, "raman_active": false, "kinetic_energy": "O 67%, P 33%", "motion": "stretches P–O antisymmetrically"}]}}, "structure": {"cell": {"a": 8.572, "c": 20.879}, "sites": [["Cu", "6b", 0, 0, 0], ["Ti", "12c", 0, 0, 0.1407], ["P", "18e", 0.2891, 0, 0.25], ["O", "36f", 0.0026, 0.1885, 0.19], ["O", "36f", 0.024, 0.1892, 0.9194]], "relaxed_in": "r²SCAN", "starting_structure": "a calculated one from the Materials Project"}, "ground_state": {"method": "r²SCAN", "program": "dft", "energy_above_hull_meV_per_atom": 13, "magnetic_order": "none"}, "notes_on_the_results": {"notes": ["No line or strength counts as a value, since the structure is unstable.", "The Born charges, as means over directions and each element's atoms, are 1.13 for Cu, 6.34 for Ti, 5.01 for P and −2.40 for O. A line's dipole needn't follow from the mean Born charges, since their principal values run from 0.50 to 1.45 for Cu and from −5.01 to −1.12 for O.", "An imaginary frequency means that in r²SCAN the crystal would distort along that vibration. Moving the atoms along the vibration at 67i cm⁻¹ would lower the space group to Cc or C2, or further, depending on how its components are combined."]}, "run_times": {"this_property": ["r²SCAN DFPT Γ-point phonons, permittivity and Born charges with their ground state (36 atoms, 108 k-points, further k-points of its own for the field's response): 5.8 min on 16 vCPUs (Intel Xeon)."]}}